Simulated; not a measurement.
{"formula": "Sc6C3Se2", "space_group": "C2/m", "property": "plasma frequency and Fermi velocity", "method": {"name": "r²SCAN", "program": "The DFT code and BoltzTraP2 26.3.1", "known_error": "In our tests on 28 metals, its plasma frequencies missed the measured ones by 13% in the median and were mostly too high, most of all in the magnets Fe and FeSn, at 1.7 and 2.6 times the measured."}, "notes": ["BoltzTraP2 interpolated the bands from 889 irreducible k-points. The sums over the Fermi surface are at 300 K, without spin–orbit coupling. The plasma frequency is Drude's, unscreened. All electrons are taken to have one mean free path λ, which isn't calculated. Correlations that make electrons heavier are left out.", "These are the figures of the magnetic order that is given, and can change much with that order."], "caution": "The crystal's structure or ground state is in some doubt; see the notes after the results.", "values": {"plasma_frequency_eV": 2.15, "rms_fermi_velocity_1e5_m_per_s": 2.84, "resistivity_times_mean_free_path_1e-16_ohm_m2": 33.8, "lowest_plasma_frequency_eV": 1.67, "highest_plasma_frequency_eV": 2.46, "resistivity_times_mean_free_path_along_best_axis_1e-16_ohm_m2": 27.0, "resistivity_times_mean_free_path_along_worst_axis_1e-16_ohm_m2": 46.6, "spin_polarisation_of_current_percent": 13}, "structure": {"cell": {"a": 5.957, "b": 10.315, "c": 6.492, "beta": 107.88}, "sites": [["Sc", "4i", 0.2653, 0, 0.8104], ["Sc", "8j", 0.2291, 0.1691, 0.1946], ["C", "2a", 0, 0, 0], ["C", "4g", 0, 0.3321, 0], ["Se", "4h", 0, 0.1659, 0.5]], "relaxed_in": "r²SCAN", "starting_structure": "a calculated one from the Alexandria database"}, "ground_state": {"method": "r²SCAN", "program": "dft", "energy_above_hull_meV_per_atom": 0, "magnetic_order": "ferromagnetic", "kind_of_order_is_decided_in_this_method": false}, "notes_on_the_results": {"notes": ["The plasma frequency is 2.46 eV at 8° from the normal to the bc plane, 2.23 along b and 1.67 at 8° from c, with a root mean square of 2.15.", "The resistivity times λ is 27.0 × 10⁻¹⁶ Ω m² at 4° from the normal to the bc plane, 33.0 along b and 46.6 at 4° from c, with a harmonic mean of 33.8.", "The mean plasma frequency is 1.61 eV for the majority spin and 1.42 eV for the minority spin, which add in squares. In these sums the two spins have 0.16 and 0.22 states per eV and atom, with root-mean-square velocities of 3.32 and 2.45 × 10⁵ m/s. With one relaxation time, the current's spin polarisation is 13%, in favour of the majority spin.", "The remaining notes are on the crystal's structure and ground state.", "The magnetic order is undecided, since a rougher run with opposed spins, which are slight within the atomic spheres, ended near or below parallel spins and wasn't followed up. DFT often gives a metal weak moments that the real one lacks, so this one's may not be real."]}, "run_times": {"this_property": ["r²SCAN single point with band energies, 5 runs (11 atoms, 480 k-points, spin-polarised): from 32 s (bands at 129 k-points) to 68 s (bands at 889 k-points) on 16 vCPUs, summing to 3.8 min.", "BoltzTraP2, band interpolation and Boltzmann transport, 3 runs (11 atoms, 8 bands): from 3 s (129 irreducible k-points) to 6 s (889 irreducible k-points) on 4 vCPUs (Intel Xeon), summing to 13 s.", "Together these used 61 vCPU-minutes."]}}